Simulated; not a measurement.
{"formula": "Cs2RbAlSb2", "space_group": "Ibam", "property": "band gap", "method": {"name": "HSE06, without phonons or spin–orbit coupling, but for the values that name the coupling", "program": "dft", "known_error": "In our tests on 150 semiconductors to which it gave 1 to 4 eV, HSE06 missed the measured gap by 0.3 eV on average, and was up to about 1 eV too narrow in ionic ones."}, "notes": ["HSE06's band edges were sought on its k-mesh, at points where the ground state's bands lie at or near their edges, and where its own levels pointed to a narrower gap. So a place that symmetry doesn't fix is usually taken from those bands, and is only rough.", "The change that spin–orbit coupling makes to the gap is from HSE06 made self-consistent with it.", "Coordinates of k are in the reciprocal axes of the conventional cell."], "structure": {"cell": {"a": 8.423, "b": 16.304, "c": 7.32}, "sites": [["Cs", "8j", 0.2347, 0.3275, 0], ["Rb", "4a", 0, 0, 0.25], ["Al", "4b", 0.5, 0, 0.25], ["Sb", "8j", 0.1758, 0.5886, 0]], "relaxed_in": "r²SCAN+rVV10", "starting_structure": "a calculated one from the Open Quantum Materials Database"}, "values": {"band_gap_eV": 1.36, "gap_type": "indirect, but nearly direct", "valence_top_at": "near k = (0, 0.43, 0)", "conduction_bottom_at": "Γ", "least_direct_gap_eV": 1.37, "least_direct_gap_at": "Γ", "band_gap_with_spin_orbit_eV": 1.34, "gap_type_with_spin_orbit": "indirect", "least_direct_gap_with_spin_orbit_eV": 1.37}, "ground_state": {"method": "r²SCAN+rVV10", "program": "dft", "energy_above_hull_meV_per_atom": 0, "band_gap_eV": 1.06, "band_gap_with_spin_orbit_eV": 1.05, "magnetic_order": "none"}, "notes_on_the_results": {"notes": ["At their nearest, the two edges' k-points lie 0.17 Å⁻¹ apart."]}, "run_times": {"this_property": ["HSE06 single point with band energies (12 atoms, 32 k-points, bands at 6 k-points): 29 s on 32 vCPUs (Intel Xeon).", "HSE06 single point with band energies (12 atoms, 9 k-points, bands at 1 k-point): 14 s on 16 vCPUs (Intel Xeon).", "HSE06+SOC single point with band energies (12 atoms, 9 k-points, bands at 1 k-point): 50 s on 32 vCPUs (Intel Xeon).", "Together these used 46 vCPU-minutes."]}}